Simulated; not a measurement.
{"formula": "YCuZn2", "space_group": "Cmcm", "property": "optical response and colour of a metal", "method": {"name": "r²SCAN", "program": "dft", "known_error": "In our tests on 21 metals, its reflectance near 633 nm missed the measured one by 4 percentage points in the median, but by 19 to 28 in copper, TiN and AuAl₂, and in an earlier test by 38 in VN."}, "notes": ["The spectrum is that of independent particles, without local fields or spin–orbit coupling. The free electrons' damping isn't calculated, but taken as 0.1 eV. The transitions between bands are smeared by 0.1 eV, and their lifetimes, which would smooth peaks and dips, are left out.", "A reflectance is a flat surface's at normal incidence, and the colour is that of its mirror reflection in daylight. They and ε are means over polarisations. The film is free-standing and has that mean ε, and the sunlight is AM1.5G. The sphere is far smaller than the wavelength, and a value for a range is a mean over photon energy.", "r²SCAN puts the filled d bands of Cu too high, so any transitions from them begin too low, in a true metal by some tenths of an eV.", "The lowest plasmon is taken as the first energy at which ε₁ rises through zero with an ε₂ under 2, or under 5 if that zero is sharp. The strongest peak of energy loss can lie far higher. Over 8 eV ε₁ often grazes zero, so the plasmon can be many eV wide, and another zero could have counted. Its energy hasn't been tested against measurement."], "values": {"unscreened_plasma_energy_of_free_electrons_eV": 4.43, "least_unscreened_plasma_energy_over_polarisations_eV": 3.87, "polarisation_of_plasmon_and_onset": "along c", "lowest_plasmon_eV": 12.99, "interband_onset_eV": null, "reflectance_percent": {"450 nm": 59, "550 nm": 55, "633 nm": 57, "650 nm": 57}, "permittivity_at_633_nm": {"ε1": -2.5, "ε2": 22}, "interband_ε2": {"0.5 eV": 63, "0.75 eV": 53, "1 eV": 36, "1.25 eV": 23, "1.5 eV": 18, "2 eV": 21, "3 eV": 13, "5 eV": 6.2}, "plasmonic_quality_−ε1/ε2_at_633_nm": 0.12, "colour_CIELAB": {"L*": 79, "a*": 2, "b*": -3, "C*": 4}, "sunlight_absorbed_by_an_opaque_piece_percent": 38, "daylight_through_a_10_nm_film_percent": 21, "width_of_hyperbolic_range_eV": 0.0, "absorption_of_a_small_sphere_in_water_um2_per_um3": {"400 to 700 nm": 15, "700 to 1350 nm": 6.2}, "mean_interband_ε2_from_800_to_2500_nm": 37}, "structure": {"cell": {"a": 4.208, "b": 9.512, "c": 6.89}, "sites": [["Y", "4c", 0, 0.0737, 0.25], ["Cu", "4c", 0, 0.7824, 0.25], ["Zn", "8f", 0, 0.3617, 0.0593]], "relaxed_in": "r²SCAN", "starting_structure": "a calculated one from the Alexandria database"}, "ground_state": {"method": "r²SCAN", "program": "dft", "energy_above_hull_meV_per_atom": 24, "magnetic_order": "none"}, "notes_on_the_results": {"notes": ["The free electrons' plasma energy is 4.43 eV (4.4 along a, 3.9 along b and 5.0 along c). The plasmon is given for light polarised along c, where the crystal conducts best. That polarisation's ε₁ first rises through zero at 1.64 eV, but with an ε₂ of 10 that is too damped to count as a plasmon. The lowest zero that is sharp, or has little loss, is the plasmon at 12.99 eV.", "For light polarised along c, the ε₂ of the transitions between bands is already over 1 at 0.3 eV, the lowest energy that is looked at, so no onset is given. A clear window, in which it stays under 1 just above the plasmon, is looked for only where the plasmon lies under 5 eV.", "At 633 nm, by axis, ε is −8.9 + 18i along a, −0.52 + 34i along b and 2.0 + 13i along c. Depending on the polarisation, it reflects 63% along a, 62% along b and 45% along c, a contrast of 19 points by the unrounded values.", "Between 0.5 and 5 eV, a small sphere of it in water absorbs with its most prominent peak at 1.56 eV, where its cross-section for each volume is 10 μm² per μm³ and ε is −3.1 + 9.6i for the polarisation that absorbs most. By 5 eV that cross-section has risen further, to 81. The sphere's plasmon needs ε₁ near −3.5 and a small ε₂.", "From 1.38 eV to 2.95 eV, ε₁ is negative for one polarisation and positive for another, and that is the widest of several such stretches. But to count as hyperbolic it has to be larger in size than ε₂ in both, and no such range is 0.05 eV wide. Within that stretch it comes nearest at 2.28 eV, where ε is −5.5 + 13i along a, −3.8 + 32i along b and 4.7 + 14i along c."]}, "run_times": {"this_property": ["r²SCAN single point with independent-particle optics (8 atoms, 480 k-points, 240-point k-mesh for the optics, 108 bands, k·p interpolation between the k-points): 73 s on 4 vCPUs (AMD EPYC)."]}}